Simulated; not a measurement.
{"formula": "SrSbS2F", "space_group": "P4/nmm", "property": "one free layer's structure and bands, and the energy to peel it off the crystal", "method": {"name": "r²SCAN+rVV10, with HSE06 for the gap that is marked so", "program": "dft", "known_error": "In our tests its exfoliation energies lay within the wide scatter of measurements for three crystals and 35% under the one measurement for a fourth, the gaps of 11 monolayers were on average a fifth narrower than tunnelling spectra give on a substrate (which itself narrows them), and the ionisation energies of three dichalcogenides were within 0.15 eV of the usual values on a substrate, so that with the narrow gaps their affinities came out 0.4 to 0.6 eV too large, while wide-gap BN's ionisation energy was 1.5 eV too small. Those tests were all without HSE06."}, "notes": ["The layer's other figures leave out spin–orbit coupling.", "The layer was relaxed with about 14 Å of vacuum between its images, keeping its symmetry, and wasn't tested for distortions or unstable vibrations. Its cell is converged to about 0.3% by its stress, with any steps made between relaxations in fixed cells.", "The space group and the ground state are the bulk crystal's, as are the sizes of the errors in the later notes, though their warnings about the method hold for the layer too."], "caution": "Some of these results are doubtful; see the notes after them.", "structure": {"free_layer": {"layer_group_in_its_standard_setting": "p4/nmm", "cell": {"a": 3.967, "b": 3.967, "gamma": 90.0}, "columns": ["element", "x", "y", "height_Å"], "atoms": [["Sr", 0.5, 0.5, -1.462], ["Sr", 0.0, 0.0, 1.462], ["Sb", 0.0, 0.0, -5.019], ["Sb", 0.5, 0.5, 5.019], ["S", 0.5, 0.5, -5.199], ["S", 0.0, 0.0, -2.653], ["S", 0.5, 0.5, 2.653], ["S", 0.0, 0.0, 5.199], ["F", 0.0, 0.5, 0.0], ["F", 0.5, 0.0, 0.0]], "relaxed_in": "r²SCAN+rVV10"}, "bulk_crystal": {"origin_choice": 2, "cell": {"a": 3.967, "c": 13.76}, "sites": [["Sr", "2c", 0.25, 0.25, 0.1061], ["Sb", "2c", 0.25, 0.25, 0.6329], ["S", "2c", 0.25, 0.25, 0.3824], ["S", "2c", 0.25, 0.25, 0.8059], ["F", "2a", 0.75, 0.25, 0]], "relaxed_in": "r²SCAN+rVV10", "starting_structure": "a calculated one from the Open Quantum Materials Database"}}, "values": {"exfoliation_energy_meV_per_Å2": 28.5, "exfoliation_energy_meV_per_atom": 45, "layer_band_gap_eV": 0.5, "layer_gap_is_direct": true, "layer_valence_top_at": "X", "layer_conduction_bottom_at": "X", "layer_band_gap_hse06_eV": 0.68, "layer_band_gap_with_spin_orbit_eV": 0.43, "layer_ionisation_energy_eV": 5.1, "layer_electron_affinity_eV": 4.6, "layer_magnetic_order": "none", "layer_thickness_between_outermost_nuclei_Å": 10.4, "layer_strain_when_freed_percent": 0.0, "layer_spacing_in_the_crystal_Å": 13.76, "shortest_contact_between_layers_Å": 3.45}, "ground_state": {"method": "r²SCAN+rVV10", "program": "dft", "energy_above_hull_meV_per_atom": 38, "magnetic_order": "none"}, "notes_on_the_results": {"notes": ["Where the edges lie is less sure than the gap, since other valleys may come close.", "In HSE06, by the DFT code, at the same positions and without spin–orbit coupling, the layer's gap is 0.68 eV, direct or nearly so. The crystal's gap in HSE06 is 0.47 eV.", "In the DFT code's r²SCAN+rVV10, the layer's gap is 0.43 eV with spin–orbit coupling and 0.50 eV without.", "The shortest contact between the crystal's layers is Sb–S, which may be partly a chemical bond, unlike those in the van der Waals crystals of our tests.", "The remaining notes are on the crystal's structure and ground state.", "The crystal lies 38 meV per atom above another structure of this formula, one from OQMD in space group P-1.", "In r²SCAN+rVV10, a gap as narrow as this crystal's is often half the real one, or less."]}, "run_times": {"this_property": ["r²SCAN+rVV10 single point, 7 runs (10 atoms): from 8 s (64 k-points, cell with vacuum) to 18 s (192 k-points) on 4 vCPUs (AMD EPYC), summing to 81 s.", "r²SCAN+rVV10 single point (10 atoms, 192 k-points): 6 s on 16 vCPUs (AMD EPYC).", "r²SCAN+rVV10 relaxation in a fixed cell, 2 runs (10 atoms, 64 k-points, cell with vacuum, 5 steps): 8 to 10 s each on 16 vCPUs (AMD EPYC).", "r²SCAN+rVV10 single point with band energies, 2 runs (10 atoms, 64 k-points, bands at 62 k-points, cell with vacuum): 10 to 11 s each on 16 vCPUs (AMD EPYC).", "r²SCAN+rVV10 single point with band energies, 4 runs (10 atoms, 64 k-points, cell with vacuum): from 10 s (bands at 7 k-points) to 13 s (bands at 15 k-points) on 4 vCPUs (AMD EPYC), summing to 48 s.", "HSE06 single point with band energies, 6 runs (10 atoms): from 12 s (50 k-points, bands at 2 k-points) to 35 s (98 k-points, bands at 17 k-points) on 16 vCPUs (AMD EPYC), summing to 2.3 min.", "r²SCAN+rVV10+SOC single point with band energies (10 atoms, 49 k-points, bands at 9 k-points, cell with vacuum): 8 s on 16 vCPUs (AMD EPYC).", "Together these used 60 vCPU-minutes."]}}